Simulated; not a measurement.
{"formula": "Ba4Y2Cu7O15", "space_group": "Cmmm", "property": "relaxed structure and formation energy", "method": {"name": "r²SCAN", "program": "dft", "known_error": "On oxides and halides in our tests, it missed measured formation enthalpies by 0.07 eV per atom and volumes by 1% on average. Its competing phases and elements may have used any of our builds. Put on one zero, their energies agreed within 0.13 meV per atom in nine of ten, but about one magnetic run in fifty ended in another state."}, "notes": ["A learned potential took the relaxation's first steps, and DFT finished it. No distortion of lower symmetry was looked for, except any that an order of spins or orbitals brings, so the crystal may be unstable against one.", "The hull is built from a list of measured and predicted phases of these elements, in the same method. Most of those were relaxed by a learned potential and then loosely by DFT, which in a few left the potential's cell as it was.", "In our tests the cohesive energies of 22 transition metals missed by 0.4 eV per atom on average, and a compound carries its elements' errors in proportion.", "The states at the Fermi level are averaged over about 0.1 eV.", "A label such as Ba1 counts that element's sites, in the structure's order.", "The formation energy is relative to bcc Ba, hcp Y (ferromagnetic in r²SCAN, unlike the real metal; the moments lower that metal by about 40 meV per Y atom), fcc Cu and O₂ molecules.", "Our list of phases has no other structure of this formula, so none was compared.", "The relaxed crystal is itself among the listed phases, one from the Materials Project.", "Without a U, r²SCAN can turn an insulating oxide or halide with moments into a metal.", "r²SCAN can give a metal moments that are too large, or that the real one lacks, and can choose the wrong order."], "structure": {"cell": {"a": 3.86, "b": 50.387, "c": 3.837}, "sites": [["Ba", "4i", 0, 0.0419, 0], ["Ba", "4i", 0, 0.1881, 0], ["Y", "4i", 0, 0.1152, 0], ["Cu", "2c", 0.5, 0, 0.5], ["Cu", "4j", 0, 0.27, 0.5], ["Cu", "4j", 0, 0.3518, 0.5], ["Cu", "4j", 0, 0.4182, 0.5], ["O", "2d", 0, 0, 0.5], ["O", "4i", 0, 0.3563, 0], ["O", "4i", 0, 0.4128, 0], ["O", "4j", 0, 0.0873, 0.5], ["O", "4j", 0, 0.1438, 0.5], ["O", "4j", 0, 0.2329, 0.5], ["O", "4j", 0, 0.3061, 0.5], ["O", "4j", 0, 0.4632, 0.5]], "relaxed_in": "r²SCAN", "before_relaxation": {"source": "a calculated one from the Materials Project", "space_group": "Cmmm", "cell": {"a": 3.91, "b": 51.074, "c": 3.874}, "sites": [["Ba", "4i", 0, 0.0419, 0], ["Ba", "4i", 0, 0.188, 0], ["Y", "4i", 0, 0.115, 0], ["Cu", "2c", 0.5, 0, 0.5], ["Cu", "4j", 0, 0.2701, 0.5], ["Cu", "4j", 0, 0.3514, 0.5], ["Cu", "4j", 0, 0.4186, 0.5], ["O", "2d", 0, 0, 0.5], ["O", "4i", 0, 0.3564, 0], ["O", "4i", 0, 0.4127, 0], ["O", "4j", 0, 0.0871, 0.5], ["O", "4j", 0, 0.1434, 0.5], ["O", "4j", 0, 0.2331, 0.5], ["O", "4j", 0, 0.3063, 0.5], ["O", "4j", 0, 0.4632, 0.5]]}}, "values": {"formation_energy_eV_per_atom": -1.972, "energy_above_hull_meV_per_atom": 4, "cohesive_energy_eV_per_atom": 5.05, "band_gap_eV": 0.0, "states_at_fermi_level_per_eV_per_atom": 0.18, "unenhanced_sommerfeld_coefficient_mJ_per_K2_per_mol_of_atoms": 0.41, "density_g_per_cm3": 6.28, "volume_Å3_per_atom": 13.33, "magnetic_order": "antiferromagnetic", "kind_of_order_is_decided_in_this_method": true, "net_moment_μB_per_formula_unit": 0.0, "dimensions_of_bonding": 3, "is_polar": false, "nearest_neighbours_Å": {"Cu–O": 1.82, "Y–O": 2.38, "Ba–O": 2.73}, "neighbours": {"Ba1 and Ba2": "10 O at 2.73 to 2.99 Å", "Y": "8 O at 2.38 to 2.41 Å [YO₈ cube]", "Cu1 and Cu2": "4 O at 1.82 to 1.94 Å [CuO₄ square, angles 86 to 94°]", "Cu3 and Cu4": "5 O (4 at 1.93 to 1.95 and 1 at 2.27 to 2.30 Å) [CuO₅ square pyramid]", "O1": "2 Cu at 1.93 Å (180° apart) and 4 Ba at 2.85 Å", "O2, O3, O4 and O5": "2 Cu at 1.93 to 1.95 Å (164 to 167° apart), 2 Y at 2.38 to 2.41 Å and 2 Ba at 2.94 to 2.99 Å", "O6": "3 Cu (1 at 1.87 and 2 at 1.94 Å) and 2 Ba at 2.96 Å", "O7 and O8": "2 Cu (1 at 1.82 to 1.85 and 1 at 2.27 to 2.30 Å) (180° apart) and 4 Ba at 2.73 to 2.74 Å"}, "shortest_distances_of_other_pairs_Å": {"Cu–Cu": 2.79, "Y–Cu": 3.19, "Ba–Cu": 3.38, "Ba–Y": 3.67, "Ba–Ba": 3.84, "Y–Y": 3.84}, "lowest_mixture_of_other_formulas": [{"formula": "Ba2YCu4O8", "space_group": "Cmmm", "share_of_atoms": 0.774, "formation_energy_eV_per_atom": -1.899, "structure_is_from": "the Materials Project"}, {"formula": "Ba2Cu3O6", "space_group": "P2/m", "share_of_atoms": 0.087, "formation_energy_eV_per_atom": -1.609, "structure_is_from": "Alexandria"}, {"formula": "BaY2CuO5", "space_group": "Pnma", "share_of_atoms": 0.071, "formation_energy_eV_per_atom": -2.987, "structure_is_from": "the Materials Project"}, {"formula": "Ba4YCu3O9", "space_group": "Pm-3n", "share_of_atoms": 0.068, "formation_energy_eV_per_atom": -2.271, "structure_is_from": "the Materials Project"}], "energy_above_that_mixture_meV_per_atom": 4}, "notes_on_the_results": {"notes": ["Through its 10 O, Ba1 shares faces with 4 Ba, 1 Y and 4 Cu, edges with 1 Ba and 4 Cu, and corners with 6 Ba and 4 Y. Through its 10 O, Ba2 shares faces with 4 Ba, 1 Y and 4 Cu, edges with 4 Cu, and corners with 4 Ba, 4 Y and 2 Cu. Through its 8 O, Y shares faces with 2 Ba, edges with 4 Y and 8 Cu, and corners with 8 Ba. Through its 4 O, Cu1 shares edges with 8 Ba, and corners with 4 Cu (Cu–O–Cu 180°). Through its 4 O, Cu2 shares edges with 4 Ba and 2 Cu, and corners with 2 Ba and 3 Cu (Cu–O–Cu 171 to 180°). Through their 5 O, Cu3 and Cu4 each share faces with 4 Ba, edges with 4 Y, and corners with 5 Cu (Cu–O–Cu 164 to 180°)."]}, "run_times": {"relaxation_and_ground_state": ["The learned potential PET-MAD, first guess at the structure, which DFT may not use (28 atoms): 24 s on 4 vCPUs (AMD EPYC).", "r²SCAN single point, 5 runs (28 atoms, spin-polarised): from 93 s (196 k-points, light settings) to 6.7 min (234 k-points) on 4 vCPUs, summing to 16 min.", "r²SCAN single point, 20 runs: from 17 s (28 atoms, 99 k-points, light settings) to 3.0 min (56 atoms, 162 k-points, spin-polarised) on 16 vCPUs, summing to 23 min.", "r²SCAN single point (56 atoms, 98 k-points, spin-polarised, light settings): 5 s on one H100 GPU.", "r²SCAN relaxation, 2 runs (28 atoms, 110 k-points, spin-polarised, 5 steps): 2.6 to 4.6 min each on 4 vCPUs (Intel Xeon).", "r²SCAN relaxation (56 atoms, 162 k-points, spin-polarised, 5 steps): 4.0 min on 16 vCPUs (AMD EPYC).", "r²SCAN single point with band energies (56 atoms, 162 k-points, bands at 86 k-points, spin-polarised): 2.8 min on 16 vCPUs (AMD EPYC).", "Together these used 9.4 vCPU-hours and 5 s of an H100."]}}